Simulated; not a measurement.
{"formula": "Ti3IrN", "space_group": "Pm-3m", "property": "orbital make-up of the electronic states", "method": {"name": "r²SCAN, with Löwdin's projections of the states", "program": "our DFT code", "known_error": "In our tests on 61 crystals, our DFT code and VASP agreed within 0.05 eV on a centre and 1 point on a share nine times in ten, but another choice of orbitals often changes a share by 10 to 60% of itself, and typically moves a centre by 0.1 eV, or by 0.3 for an early metal's d and 0.7 for a metal's p."}, "notes": ["Our DFT code projects the states on free atoms' orbitals, made orthogonal by Löwdin's method, and our own script averages over energy, so counts and shares are approximate.", "A shell's centre is the mean energy of the middle 80% of its filled states, over all its element's atoms, and its marks are the means around their 10% and 90% points. Its count includes its share of the bonds, so a formally empty shell has one too.", "What a shell has below the lowest energy that is counted, as in the 2s bands of N, O and F, is left out, so its count can be short.", "Energies are from the Fermi level, and states are counted down to −12 eV. A shell may have gaps between its marks, so its centre is a mean and needn't be a level. Weight in a distant band can pull a mark far out, and the centre too.", "Densities of states are of both spins, and are converged to about 5%, except beside narrow peaks and in dips. Those at the Fermi level are averaged over about 0.1 eV, so beside a steep edge they take in its tail.", "The rest of the states lies in shells that aren't named, such as most elements' outer s, or in no orbital, as between the atoms. Most metals' empty p shells aren't projected on, so their neighbours' counts and shares take in part of that weight.", "These states are calculated without spin–orbit coupling, which would split Ir 5d."], "values": {"filled_shells": {"Ti 3d": {"electrons_per_atom": 2.7, "centre_eV": -2.3, "lower_mark_eV": -5.6, "upper_mark_eV": -0.3}, "Ir 5d": {"electrons_per_atom": 8.0, "centre_eV": -2.69, "lower_mark_eV": -3.7, "upper_mark_eV": -1.2}, "N 2p": {"electrons_per_atom": 4.2, "centre_eV": -5.5, "lower_mark_eV": -6.7, "upper_mark_eV": -3.7}}, "states_at_the_fermi_level_per_eV_per_atom": 0.59, "mean_states_per_eV_per_atom_in_ranges_from_the_fermi_level": {"−1.5 to 0 eV": 0.69, "−0.3 to 0 eV": 0.86, "0 to 0.3 eV": 0.44, "0 to 1.5 eV": 0.86}, "shares_at_the_fermi_level_percent": {"Ti 3d": 65, "Ir 5d": 20, "N 2p": 1, "the rest": 15}, "states_at_the_fermi_level_per_eV_per_atom_of_its_element": {"Ti 3d": 0.64, "Ir 5d": 0.58, "N 2p": 0.027}}, "structure": {"cell": {"a": 4.067}, "sites": [["Ti", "3c", 0, 0.5, 0.5], ["Ir", "1a", 0, 0, 0], ["N", "1b", 0.5, 0.5, 0.5]], "relaxed_in": "r²SCAN", "starting_structure": "a calculated one from the Alexandria database"}, "ground_state": {"method": "r²SCAN", "program": "our DFT code", "energy_above_hull_meV_per_atom": 91, "magnetic_order": "none"}, "notes_on_the_results": {"notes": ["Within 1.5 eV of the Fermi level the density of states, per eV and atom and averaged over about 0.1 eV, is highest (1.28) at +0.50 eV. Within 1.5 eV of the Fermi level it is lowest (0.26) at −1.20 eV.", "The remaining notes are on the crystal's structure and ground state.", "The crystal lies 91 meV per atom above another structure of this formula, one from Alexandria in space group Imma."]}, "run_times": {"this_property": ["Our DFT code, r²SCAN single point with density of states (5 atoms, 9×9×9 k-mesh, 16×16×16 k-mesh for the density of states): 15 s on 4 vCPUs (Intel Xeon)."]}}